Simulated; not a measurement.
{"formula": "La7NBr12", "space_group": "R-3", "property": "electric field gradients and quadrupole couplings", "method": {"name": "r²SCAN+rVV10", "program": "dft", "known_error": "In our tests on 74 crystals, none a known magnet or with a U, 83 quadrupole couplings lay typically 10% from the measured ones, but small ones can be far off, and in four salts with nearly degenerate d orbitals Fe's Mössbauer splittings were mostly 1.6 to 3 times too large."}, "notes": ["The gradients are for atoms at rest. Vzz is the tensor's principal value of largest size. A coupling is the size of eQVzz/h, for the isotope's tabulated quadrupole moment Q (Stone, IAEA, INDC(NDS)-0833, 2021). A site's number counts its element's sites in the structure's order.", "The gradients are those of the magnetic state, whose order, uneven filling of the orbitals or slight distortion can give a site a gradient or an asymmetry that the structure's symmetry forbids. Where it makes a site's atoms differ, the largest is given. An NQR line leaves out the hyperfine field of that order, which would split it.", "The remaining notes are on the crystal's structure and ground state.", "Without a U, r²SCAN+rVV10 can turn an insulating oxide or halide with moments into a metal.", "r²SCAN+rVV10 can give a metal moments that are too large, or that the real one lacks, and can choose the wrong order."], "caution": "Some of these results are doubtful; see the notes after them.", "values": {"sites": {"La1": {"Vzz_1e21_V_per_m2": -1.91, "asymmetry": 0.0, "isotope": "139La", "quadrupole_coupling_size_MHz": 9.53, "highest_NQR_line_MHz": 2.04}, "La2": {"Vzz_1e21_V_per_m2": -3.29, "asymmetry": 0.44, "isotope": "139La", "quadrupole_coupling_size_MHz": 16.4, "highest_NQR_line_MHz": 3.44}, "N": {"Vzz_1e21_V_per_m2": -0.56, "asymmetry": 0.0, "isotope": "14N", "quadrupole_coupling_size_MHz": 0.279, "highest_NQR_line_MHz": 0.209}, "Br1": {"Vzz_1e21_V_per_m2": -9.9, "asymmetry": 0.92, "Vzz_axis": "at 90° to its shortest bond (to La)", "isotope": "79Br", "quadrupole_coupling_size_MHz": 73.9, "highest_NQR_line_MHz": 41.8}, "Br2": {"Vzz_1e21_V_per_m2": -1.66, "asymmetry": 0.8, "Vzz_axis": "at right angles to c", "isotope": "79Br", "quadrupole_coupling_size_MHz": 12.4, "highest_NQR_line_MHz": 6.83}}}, "structure": {"cell": {"a": 14.811, "c": 10.043}, "sites": [["La", "3a", 0, 0, 0], ["La", "18f", 0.0429, 0.1575, 0.3468], ["N", "3b", 0, 0, 0.5], ["Br", "18f", 0.0202, 0.5869, 0.1651], ["Br", "18f", 0.0529, 0.1944, 0.8434]], "relaxed_in": "r²SCAN+rVV10", "starting_structure": "a calculated one from the Alexandria database"}, "ground_state": {"method": "r²SCAN+rVV10", "program": "dft", "energy_above_hull_meV_per_atom": 69, "magnetic_order": "ferromagnetic", "kind_of_order_is_decided_in_this_method": false}, "notes_on_the_results": {"notes": ["By Löwdin's projections, Br1's p orbital along the axis of Vzz holds 1.87 electrons, and the two across it 1.75 each on average; Br2's p orbital along the axis of Vzz holds 1.78 electrons, and the two across it 1.76 each on average. These counts move charge from anions to cations, so they compare only between sites with like neighbours, and to about 0.03 electron. In our tests an imbalance of under 0.2 electron followed the gradient poorly.", "At La1, La2 and N, a coarser mesh of k-points may change the gradient by up to a quarter, or by 0.04 × 10²¹ V/m² where it is small.", "Where the asymmetry is near 1, Vzz's sign and axis say little.", "The remaining notes are on the crystal's structure and ground state.", "The magnetic order is undecided, since a rougher run with opposed spins, which are slight within the atomic spheres, ended near or below parallel spins and wasn't followed up."]}, "run_times": {"this_property": ["r²SCAN+rVV10 single point with electric field gradients, 2 runs (20 atoms, spin-polarised): 1.8 min (7×7×7 k-mesh) and 5.3 min (162 k-points) on 16 vCPUs.", "r²SCAN+rVV10 single point (20 atoms, 162 k-points, spin-polarised): 9.8 min on 16 vCPUs (Intel Xeon).", "Together these used 4.5 vCPU-hours."]}}